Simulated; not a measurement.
{"formula": "KY(TeO3)2", "space_group": "Pnma", "property": "relaxed structure and ground state", "method": {"name": "r²SCAN+D4", "program": "dft", "in_general": "The crystal is relaxed with density functional theory in a plane-wave PAW code, using r²SCAN+D4, with spin. That is r²SCAN, a meta-GGA functional, with the D4 correction for dispersion forces. DFT starts from a learned potential's guess (PET-MAD or PET-OMat) where that lies near the starting structure, and from the starting structure too where the guess goes far. A few collinear magnetic orders are tried wherever a moment survives, and the relaxation keeps the starting symmetry unless such an order lowers it. All this is at 0 K, for perfectly ordered crystals, without zero-point energy, spin–orbit coupling or a Hubbard U. D4 adds an attraction between pairs of atoms, whose strength goes by their elements, their numbers of neighbours and their estimated charges, and a term for triples. For many elements the pairs' strength can change abruptly with the number of neighbours, which put steps of up to 40 meV per atom in the energies of their measured crystals as we scaled the cells. Such steps turned up with Be, Na, Mg, K, Ca, Cr, Mn, Fe, Co, Ni, Rb, Sr, Tc, Ru, Pd, In, Sn, Cs, Ba, Eu, Re, Os, Tl and Pb, though seldom with some of them. Smaller ones, of up to about 7 meV per atom, also turned up with some of the other elements, most often Mo and W."}, "notes": ["The dispersion term of r²SCAN+D4 can change abruptly with an atom's number of neighbours. As we scaled measured crystals' cells, this put steps of up to 12 meV per atom in the energies of some with K. We didn't check this crystal or its elements' references for such a step. One could make its cell and energy wrong."], "values": {"volume_Å3_per_atom": 17.15, "density_g_per_cm3": 4.64, "formation_energy_eV_per_atom": -2.073, "band_gap_eV": 3.37, "least_direct_gap_eV": 3.37, "magnetic_order": "none"}, "structure": {"cell": {"a": 13.512, "b": 6.011, "c": 8.446}, "sites": [["K", "4c", 0.1319, 0.25, 0.0066], ["Y", "4c", 0.4117, 0.25, 0.7844], ["Te", "4c", 0.1959, 0.25, 0.5043], ["Te", "4c", 0.418, 0.25, 0.2222], ["O", "4c", 0.332, 0.25, 0.5475], ["O", "4c", 0.4813, 0.25, 0.0251], ["O", "8d", 0.0132, 0.5129, 0.8112], ["O", "8d", 0.1988, 0.0112, 0.3638]], "relaxed_in": "r²SCAN+D4", "starting_structure": "a measured one from the Crystallography Open Database", "before_relaxation": {"space_group": "Pnma", "cell": {"a": 13.563, "b": 5.991, "c": 8.56}, "sites": [["K", "4c", 0.1296, 0.25, 0.0043], ["Y", "4c", 0.409, 0.25, 0.7878], ["Te", "4c", 0.197, 0.25, 0.5042], ["Te", "4c", 0.4202, 0.25, 0.2213], ["O", "4c", 0.3311, 0.25, 0.5528], ["O", "4c", 0.4783, 0.25, 0.0248], ["O", "8d", 0.0104, 0.5127, 0.8066], ["O", "8d", 0.2007, 0.0116, 0.3676]]}}, "measured": ["Measured at 298 K: a = 13.563 Å, b = 5.991 Å and c = 8.560 Å (Kim et al., Inorganic Chemistry, 2014; COD 4341954). The relaxed volume is 1.4% smaller. In the measured cell, the relaxed fractional coordinates put every atom within 0.06 Å of its measured place."], "notes_on_the_results": {"notes": ["Relaxed KY(TeO₃)₂: space group Pnma, 40 atoms in the primitive cell, 17.15 Å³ per atom, 4.64 g/cm³", "Neighbours: K has 10 O (8 at 2.79 to 3.06 and 2 at 3.46 Å) [1 more O at 4.08 Å]. Y has 6 O (3 at 2.24 and 3 at 2.27 Å) [YO₆ octahedron, angles 87 to 94°]. Te1 and Te2 have 3 O at 1.86 to 1.88 Å [TeO₃ trigonal pyramid]. O1 and O3 have 1 Te at 1.86 to 1.88 Å, 1 Y at 2.24 to 2.27 Å and 2 K at 2.79 to 3.06 Å. O2 has 1 Te at 1.87 Å and 1 Y at 2.24 Å. O4 has 1 Te at 1.86 Å, 1 Y at 2.27 Å and 2 K at 3.03 and 3.46 Å. The shortest K–Te distance is 3.69 Å and K–Y 3.86 Å.", "Formation energy: −2.073 eV per atom, from bcc K (space group Im-3m), hcp Y (space group P6_3/mmc, ferromagnetic in r²SCAN+D4, unlike the real metal; the moments lower it by about 40 meV per atom), trigonal Te (space group P3_121) and O₂ molecules.", "Magnetism: no moments survive from a start with parallel spins.", "Band gap (r²SCAN+D4): 3.37 eV, direct, at Γ."]}, "run_times": {"this_calculation": ["The learned potential PET-MAD, first guess at the structure, which DFT may not use (40 atoms): 13 s on 4 vCPUs (AMD EPYC).", "r²SCAN+D4 single point, 2 runs (40 atoms): 13 s (18 k-points, spin-polarised) and 32 s (60 k-points) on 16 vCPUs (AMD EPYC).", "r²SCAN+D4 relaxation (40 atoms, 18 k-points, 7 steps): 17 s on 16 vCPUs (AMD EPYC).", "r²SCAN+D4 single point with band energies, 2 runs (40 atoms, 18 k-points): 7 s (bands at 7 k-points) and 40 s (bands at 80 k-points) on 16 vCPUs.", "Together these used 30 vCPU-minutes."]}}